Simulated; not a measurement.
{"formula": "SeCl4", "space_group": "C2/c", "property": "relaxed structure and ground state", "method": {"name": "r²SCAN", "program": "dft", "in_general": "The crystal is relaxed with density functional theory in a plane-wave PAW code, using r²SCAN, a meta-GGA functional, with spin. DFT starts from a learned potential's guess (PET-MAD or PET-OMat) where that lies near the starting structure, and from the starting structure too where the guess goes far. A few collinear magnetic orders are tried wherever a moment survives, and the relaxation keeps the starting symmetry unless such an order lowers it. All this is at 0 K, for perfectly ordered crystals, without zero-point energy, spin–orbit coupling, a Hubbard U or long-range dispersion forces."}, "values": {"volume_Å3_per_atom": 28.83, "density_g_per_cm3": 2.54, "formation_energy_eV_per_atom": -0.445, "cohesive_energy_eV_per_atom": 1.99, "band_gap_eV": 3.21, "least_direct_gap_eV": 3.27, "magnetic_order": "none"}, "structure": {"cell": {"a": 16.803, "b": 10.146, "c": 15.145, "beta": 116.71}, "sites": [["Se", "8f", 0.0017, 0.2331, 0.3888], ["Se", "8f", 0.1381, 0.4783, 0.8172], ["Cl", "8f", 0.0007, 0.4943, 0.8717], ["Cl", "8f", 0.0014, 0.0165, 0.3753], ["Cl", "8f", 0.1061, 0.2453, 0.0677], ["Cl", "8f", 0.1119, 0.2456, 0.538], ["Cl", "8f", 0.126, 0.2606, 0.8087], ["Cl", "8f", 0.1253, 0.25, 0.312], ["Cl", "8f", 0.2344, 0.4922, 0.756], ["Cl", "8f", 0.236, 0.4851, 0.9743]], "relaxed_in": "r²SCAN", "starting_structure": "a measured one from the Crystallography Open Database", "before_relaxation": {"space_group": "C2/c", "cell": {"a": 16.548, "b": 9.81, "c": 15.029, "beta": 116.95}, "sites": [["Se", "8f", 0.0031, 0.2327, 0.3896], ["Se", "8f", 0.1404, 0.4714, 0.8175], ["Cl", "8f", 0.0012, 0.486, 0.8734], ["Cl", "8f", 0.0019, 0.0126, 0.3757], ["Cl", "8f", 0.1036, 0.2456, 0.0665], ["Cl", "8f", 0.114, 0.2448, 0.5376], ["Cl", "8f", 0.1299, 0.2492, 0.8092], ["Cl", "8f", 0.1309, 0.2475, 0.3143], ["Cl", "8f", 0.2363, 0.4841, 0.7573], ["Cl", "8f", 0.239, 0.4748, 0.9737]]}}, "measured": ["Measured at an unlisted temperature: a = 16.548 Å, b = 9.810 Å, c = 15.029 Å and β = 116.95° (Zeitschrift für Naturforschung B 36, 1516, 1981; COD 7221331). The relaxed volume is 6.0% larger. In the measured cell, the relaxed fractional coordinates put every atom within 0.13 Å of its measured place."], "notes_on_the_results": {"notes": ["Relaxed SeCl₄: space group C2/c, 40 atoms in the primitive cell, 28.83 Å³ per atom, 2.54 g/cm³", "Neighbours: Se1 and Se2 have 6 Cl (3 at 2.19 to 2.22 and 3 at 2.76 to 2.83 Å) [SeCl₃ trigonal pyramid]. Cl1 and Cl6 have 3 Se at 2.76 to 2.83 Å. Cl2, Cl3, Cl4, Cl5, Cl7 and Cl8 have 1 Se at 2.19 to 2.22 Å.", "The strongest bonds, judged by their lengths, form separate Se₄Cl₁₆ groups, and the shortest contact between those is Cl–Cl at 3.69 Å.", "Formation energy: −0.445 eV per atom, from trigonal Se (space group P3_121) and Cl₂ molecules.", "Magnetism: no moments survive from a start with parallel spins.", "Band gap (r²SCAN): 3.21 eV, indirect, from a point near k = (0.78, 0.05, −0.44) to the zone-boundary point k = (0.5, 0.5, 0). The least direct gap is 3.27 eV, at a point near k = (0, 0.51, 0). Here k is in the reciprocal axes of the conventional cell."]}, "run_times": {"this_calculation": ["The learned potential PET-MAD, first guess at the structure, which DFT may not use (40 atoms): 12 s on 4 vCPUs (AMD EPYC).", "r²SCAN single point (40 atoms, 15 k-points, spin-polarised): 87 s on 16 vCPUs (Intel Xeon).", "r²SCAN relaxation, 2 runs (40 atoms): 25 s (48 k-points, 2 steps) and 43 s (15 k-points, 7 steps) on 16 vCPUs (Intel Xeon).", "r²SCAN single point with band energies, 3 runs (40 atoms, 15 k-points): from 51 s (bands at 57 k-points) to 78 s (bands at 17 k-points) on 16 vCPUs (Intel Xeon), summing to 3.2 min.", "Together these used 93 vCPU-minutes."]}}